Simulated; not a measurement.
{"formula": "Y2Ga3", "space_group": "Fdd2", "property": "orbital make-up of the electronic states", "method": {"name": "r²SCAN, with Löwdin's projections of the states", "program": "our DFT code", "known_error": "In our tests on 61 crystals, our DFT code and VASP agreed within 0.05 eV on a centre and 1 point on a share nine times in ten, but another choice of orbitals often changes a share by 10 to 60% of itself, and typically moves a centre by 0.1 eV, or by 0.3 for an early metal's d and 0.7 for a metal's p."}, "notes": ["Our DFT code projects the states on free atoms' orbitals, made orthogonal by Löwdin's method, and our own script averages over energy, so counts and shares are approximate.", "A shell's centre is the mean energy of the middle 80% of its filled states, over all its element's atoms, and its marks are the means around their 10% and 90% points. Its count includes its share of the bonds, so a formally empty shell has one too.", "Energies are from the Fermi level, and states are counted down to −17 eV. A shell may have gaps between its marks, so its centre is a mean and needn't be a level. Weight in a distant band can pull a mark far out, and the centre too.", "Densities of states are of both spins, and are converged to about 5%, except beside narrow peaks and in dips. Those at the Fermi level are averaged over about 0.1 eV, so beside a steep edge they take in its tail.", "The rest of the states lies in shells that aren't named, such as most elements' outer s, or in no orbital, as between the atoms. Most metals' empty p shells aren't projected on, so their neighbours' counts and shares take in part of that weight.", "The d shell of Y is wide enough to take in part of the neighbours' states, so its weight in the filled states and at the Fermi level can be too high."], "values": {"filled_shells": {"Y 4d": {"electrons_per_atom": 2.0, "centre_eV": -1.97, "lower_mark_eV": -6.2, "upper_mark_eV": -0.3}, "Ga 4s": {"electrons_per_atom": 1.1, "centre_eV": -6.43, "lower_mark_eV": -9.2, "upper_mark_eV": -2.9}, "Ga 4p": {"electrons_per_atom": 2.2, "centre_eV": -2.75, "lower_mark_eV": -7.2, "upper_mark_eV": -0.7}}, "states_at_the_fermi_level_per_eV_per_atom": 0.62, "mean_states_per_eV_per_atom_in_ranges_from_the_fermi_level": {"−1.5 to 0 eV": 0.59, "−0.3 to 0 eV": 0.53, "0 to 0.3 eV": 0.68, "0 to 1.5 eV": 0.46}, "shares_at_the_fermi_level_percent": {"Y 4d": 64, "Ga 4p": 28, "Ga 4s": 3, "the rest": 4}, "states_at_the_fermi_level_per_eV_per_atom_of_its_element": {"Y 4d": 0.99, "Ga 4s": 0.034, "Ga 4p": 0.29}}, "structure": {"cell": {"a": 10.06, "b": 14.706, "c": 5.778}, "sites": [["Y", "16b", 0.0789, 0.1985, 0], ["Ga", "8a", 0, 0, 0.1799], ["Ga", "16b", 0.0708, 0.1205, 0.5029]], "relaxed_in": "r²SCAN", "starting_structure": "a calculated one from the Alexandria database"}, "ground_state": {"method": "r²SCAN", "program": "our DFT code", "energy_above_hull_meV_per_atom": 66, "magnetic_order": "none"}, "notes_on_the_results": {"notes": ["Within 1.5 eV of the Fermi level the density of states, per eV and atom and averaged over about 0.1 eV, is highest (0.95) at −1.25 eV. It stays above half of that from −2.12 to −0.88 eV, which reaches beyond those 1.5 eV. Within 1.5 eV of the Fermi level it is lowest (0.23) at +1.15 eV.", "The remaining notes are on the crystal's structure and ground state.", "Another structure of this formula, one from Alexandria in space group Cmcm, lies 66 meV per atom below the crystal."]}, "run_times": {"this_property": ["Our DFT code, r²SCAN single point with density of states (10 atoms, 8×8×8 k-mesh, 14×14×14 k-mesh for the density of states): 47 s on 16 vCPUs (AMD EPYC)."]}}